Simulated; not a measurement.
{"series": "Core levels of the products of the adsorption of trimethylsilyl compounds, Me3SiX, on bare Ru(0001)", "what_changes": "the group X", "about": "These values are gathered from the members' own records, and the series may have further members that aren't given here. A pair of members is compared in the methods that have both. The methods disagree on it if two put it in opposite orders, each by more than any stated margin, and it's otherwise too close to tell if one is within that margin. Signs are counted likewise. A percentage is null where the mean size is within the margin. Agreement between methods doesn't show that they're right.", "quantities": [{"quantity": "Si 2p3/2 binding energy from the Fermi level, in eV", "methods_and_checks": ["Plane-wave PAW DFT in VASP 6.6.1, as the difference of total energies with and without a core hole, corrected on a surface for the hole's periodic images. Each functional takes the same structure, which r²SCAN+rVV10 in our DFT code relaxed, mostly from a learned potential's proposal. Each element's binding energies are tied to one measured line, so the functionals' agreement on their size shows little, and it's their changes between members that test them. The runs have a frozen core, and on our test molecules r²SCAN's 2p shifts of Al, Si, P and S were on average 6 to 7% larger than all-electron PySCF's, by up to 0.6 eV, and some metals' were off by as large a share or more. A small shift whose initial- and final-state parts nearly cancel can be off by a larger one. A member with unlike atoms of an element gives the sort that its note names. Unless the quantity names an element, that atom can be of another element from one member to the next, as the one that binds comes first. Outside metals each face has its own zero, its vacuum level, so a change of binding energy between faces includes that of their potentials, and spectra wouldn't show it as it stands. Members can differ in their site and coverage, and their own records have the known errors."], "members": [{"member": "SiHMe3", "note": "2p3/2 of Si in C3H9Si, bonded to 3 C, and to 3 Ru of the surface; its sort is unchecked against measurements", "r²SCAN": 99.63, "RPBE": 99.67, "PBEsol": 99.7}, {"member": "SiMe3F", "note": "2p3/2 of Si in C2H6FSi, bonded to F and 2 C, and to Ru of the surface; its sort is unchecked against measurements", "r²SCAN": 100.43, "RPBE": 100.42, "PBEsol": 100.42}, {"member": "SiMe3Cl", "note": "2p3/2 of Si in C3H9Si, bonded to 3 C, and to 3 Ru of the surface; its sort is unchecked against measurements", "r²SCAN": 99.66, "RPBE": 99.69, "PBEsol": 99.72}, {"member": "SiMe3(OEt)", "note": "2p3/2 of Si in C4H11OSi, bonded to O and 2 C, and to 2 Ru of the surface; its sort is unchecked against measurements", "r²SCAN": 99.87, "RPBE": 99.89, "PBEsol": 99.9}, {"member": "SiMe3(NHSiMe3)", "note": "2p3/2 of Si in C5H16NSi2, bonded to N and 2 C, and to Ru of the surface; its sort is unchecked against measurements", "r²SCAN": 100.12, "RPBE": 100.13, "PBEsol": 100.13}], "agreement": {"margin": 0.1, "all methods": {"on_each_member's_sign": {"agree": 5, "disagree": 0}, "on_each_pair's_order": {"agree": 9, "disagree": 0, "too_close_to_tell": 1}}, "RPBE against r²SCAN": {"on_each_member's_sign": {"agree": 5, "disagree": 0}, "on_each_pair's_order": {"agree": 9, "disagree": 0, "too_close_to_tell": 1}, "mean_difference": 0.018, "mean_absolute_difference_as_percent_of_the_mean_size": 0.0, "mean_absolute_difference_in_changes_between_members_as_percent_of_their_mean_size": 5.8}, "PBEsol against r²SCAN": {"on_each_member's_sign": {"agree": 5, "disagree": 0}, "on_each_pair's_order": {"agree": 9, "disagree": 0, "too_close_to_tell": 1}, "mean_difference": 0.032, "mean_absolute_difference_as_percent_of_the_mean_size": 0.0, "mean_absolute_difference_in_changes_between_members_as_percent_of_their_mean_size": 10.2}}}, {"quantity": "shift of the named atom's line from the free molecule's, in eV", "methods_and_checks": ["Plane-wave PAW DFT in VASP 6.6.1, as the difference of total energies with and without a core hole, corrected on a surface for the hole's periodic images. Each functional takes the same structure, which r²SCAN+rVV10 in our DFT code relaxed, mostly from a learned potential's proposal. Each element's binding energies are tied to one measured line, so the functionals' agreement on their size shows little, and it's their changes between members that test them. The runs have a frozen core, and on our test molecules r²SCAN's 2p shifts of Al, Si, P and S were on average 6 to 7% larger than all-electron PySCF's, by up to 0.6 eV, and some metals' were off by as large a share or more. A small shift whose initial- and final-state parts nearly cancel can be off by a larger one. A member with unlike atoms of an element gives the sort that its note names. Unless the quantity names an element, that atom can be of another element from one member to the next, as the one that binds comes first. Outside metals each face has its own zero, its vacuum level, so a change of binding energy between faces includes that of their potentials, and spectra wouldn't show it as it stands. Members can differ in their site and coverage, and their own records have the known errors."], "members": [{"member": "SiHMe3", "note": "2p3/2 of Si in C3H9Si, bonded to 3 C, and to 3 Ru of the surface; counted from free SiHMe3's Si bonded to H and 3 C; its sort is unchecked against measurements", "r²SCAN": -1.29, "RPBE": -1.38, "PBEsol": -1.12}, {"member": "SiMe3F", "note": "2p3/2 of Si in C2H6FSi, bonded to F and 2 C, and to Ru of the surface; counted from free SiMe3F's Si bonded to F and 3 C; its sort is unchecked against measurements", "r²SCAN": -1.58, "RPBE": -1.66, "PBEsol": -1.42}, {"member": "SiMe3Cl", "note": "2p3/2 of Si in C3H9Si, bonded to 3 C, and to 3 Ru of the surface; counted from free SiMe3Cl's Si bonded to 3 C and Cl; its sort is unchecked against measurements", "r²SCAN": -2.21, "RPBE": -2.25, "PBEsol": -2.0}, {"member": "SiMe3(OEt)", "note": "2p3/2 of Si in C4H11OSi, bonded to O and 2 C, and to 2 Ru of the surface; counted from free SiMe3(OEt)'s Si bonded to O and 3 C; its sort is unchecked against measurements", "r²SCAN": -1.33, "RPBE": -1.39, "PBEsol": -1.15}, {"member": "SiMe3(NHSiMe3)", "note": "2p3/2 of Si in C5H16NSi2, bonded to N and 2 C, and to Ru of the surface; counted from free SiMe3(NHSiMe3)'s Si bonded to N and 3 C; its sort is unchecked against measurements", "r²SCAN": -0.73, "RPBE": -0.81, "PBEsol": -0.58}], "agreement": {"margin": 0.1, "all methods": {"on_each_member's_sign": {"agree": 5, "disagree": 0}, "on_each_pair's_order": {"agree": 9, "disagree": 0, "too_close_to_tell": 1}}, "RPBE against r²SCAN": {"on_each_member's_sign": {"agree": 5, "disagree": 0}, "on_each_pair's_order": {"agree": 9, "disagree": 0, "too_close_to_tell": 1}, "mean_difference": -0.07, "mean_absolute_difference_as_percent_of_the_mean_size": 4.9, "mean_absolute_difference_in_changes_between_members_as_percent_of_their_mean_size": 3.7}, "PBEsol against r²SCAN": {"on_each_member's_sign": {"agree": 5, "disagree": 0}, "on_each_pair's_order": {"agree": 9, "disagree": 0, "too_close_to_tell": 1}, "mean_difference": 0.174, "mean_absolute_difference_as_percent_of_the_mean_size": 12.2, "mean_absolute_difference_in_changes_between_members_as_percent_of_their_mean_size": 4.3}}}, {"quantity": "C 1s binding energy from the Fermi level, in eV", "methods_and_checks": ["Plane-wave PAW DFT in VASP 6.6.1, as the difference of total energies with and without a core hole, corrected on a surface for the hole's periodic images. Each functional takes the same structure, which r²SCAN+rVV10 in our DFT code relaxed, mostly from a learned potential's proposal. Each element's binding energies are tied to one measured line, so the functionals' agreement on their size shows little, and it's their changes between members that test them. The runs have a frozen core, and on our test molecules r²SCAN's 2p shifts of Al, Si, P and S were on average 6 to 7% larger than all-electron PySCF's, by up to 0.6 eV, and some metals' were off by as large a share or more. A small shift whose initial- and final-state parts nearly cancel can be off by a larger one. A member with unlike atoms of an element gives the sort that its note names. Unless the quantity names an element, that atom can be of another element from one member to the next, as the one that binds comes first. Outside metals each face has its own zero, its vacuum level, so a change of binding energy between faces includes that of their potentials, and spectra wouldn't show it as it stands. Members can differ in their site and coverage, and their own records have the known errors."], "members": [{"member": "SiHMe3", "note": "1s of C in C3H9Si, bonded to 3 H and Si, and to Ru of the surface; its sort is unchecked against measurements", "r²SCAN": 283.62, "RPBE": 283.65, "PBEsol": 283.66}, {"member": "SiMe3F", "note": "1s of C in CH3, bonded to 3 H, and to 3 Ru of the surface; its sort is unchecked against measurements", "r²SCAN": 284.54, "RPBE": 284.59, "PBEsol": 284.66}, {"member": "SiMe3Cl", "note": "1s of C in C3H9Si, bonded to 3 H and Si, and to Ru of the surface; its sort is unchecked against measurements", "r²SCAN": 283.61, "RPBE": 283.64, "PBEsol": 283.64}, {"member": "SiMe3(OEt)", "note": "1s of C in CH3, bonded to 3 H, and to 3 Ru of the surface; its sort is unchecked against measurements", "r²SCAN": 284.07, "RPBE": 284.14, "PBEsol": 284.2}, {"member": "SiMe3(NHSiMe3)", "note": "1s of C in CH3, bonded to 3 H, and to 3 Ru of the surface; its sort is unchecked against measurements", "r²SCAN": 284.54, "RPBE": 284.58, "PBEsol": 284.65}], "agreement": {"margin": 0.1, "all methods": {"on_each_member's_sign": {"agree": 5, "disagree": 0}, "on_each_pair's_order": {"agree": 8, "disagree": 0, "too_close_to_tell": 2}}, "RPBE against r²SCAN": {"on_each_member's_sign": {"agree": 5, "disagree": 0}, "on_each_pair's_order": {"agree": 8, "disagree": 0, "too_close_to_tell": 2}, "mean_difference": 0.044, "mean_absolute_difference_as_percent_of_the_mean_size": 0.0, "mean_absolute_difference_in_changes_between_members_as_percent_of_their_mean_size": 3.6}, "PBEsol against r²SCAN": {"on_each_member's_sign": {"agree": 5, "disagree": 0}, "on_each_pair's_order": {"agree": 8, "disagree": 0, "too_close_to_tell": 2}, "mean_difference": 0.086, "mean_absolute_difference_as_percent_of_the_mean_size": 0.0, "mean_absolute_difference_in_changes_between_members_as_percent_of_their_mean_size": 10.1}}}, {"quantity": "shift from the substrate's own line, of a surface atom that the species has changed, in eV", "methods_and_checks": ["Plane-wave PAW DFT in VASP 6.6.1, as the difference of total energies with and without a core hole, corrected on a surface for the hole's periodic images. Each functional takes the same structure, which r²SCAN+rVV10 in our DFT code relaxed, mostly from a learned potential's proposal. Each element's binding energies are tied to one measured line, so the functionals' agreement on their size shows little, and it's their changes between members that test them. The runs have a frozen core, and on our test molecules r²SCAN's 2p shifts of Al, Si, P and S were on average 6 to 7% larger than all-electron PySCF's, by up to 0.6 eV, and some metals' were off by as large a share or more. A small shift whose initial- and final-state parts nearly cancel can be off by a larger one. A member with unlike atoms of an element gives the sort that its note names. Unless the quantity names an element, that atom can be of another element from one member to the next, as the one that binds comes first. Outside metals each face has its own zero, its vacuum level, so a change of binding energy between faces includes that of their potentials, and spectra wouldn't show it as it stands. Members can differ in their site and coverage, and their own records have the known errors."], "members": [{"member": "SiHMe3", "note": "3d5/2 of surface Ru bonded to H and 9 Ru, and to Si of the species; its sort is unchecked against measurements", "r²SCAN": -0.4, "RPBE": -0.38, "PBEsol": -0.39}, {"member": "SiMe3F", "note": "3d5/2 of surface Ru bonded to 9 Ru, and to C and Si of the species; its sort is unchecked against measurements", "r²SCAN": -0.21, "RPBE": -0.21, "PBEsol": -0.21}, {"member": "SiMe3Cl", "note": "3d5/2 of surface Ru bonded to 9 Ru, and to Cl of the species; its sort is unchecked against measurements", "r²SCAN": -0.28, "RPBE": -0.27, "PBEsol": -0.24}, {"member": "SiMe3(OEt)", "note": "3d5/2 of surface Ru bonded to 9 Ru, and to C of the species; its sort is unchecked against measurements", "r²SCAN": -0.27, "RPBE": -0.26, "PBEsol": -0.24}, {"member": "SiMe3(NHSiMe3)", "note": "3d5/2 of surface Ru bonded to 9 Ru, and to C and Si of the species; its sort is unchecked against measurements", "r²SCAN": -0.23, "RPBE": -0.23, "PBEsol": -0.23}], "agreement": {"margin": 0.1, "all methods": {"on_each_member's_sign": {"agree": 5, "disagree": 0}, "on_each_pair's_order": {"agree": 4, "disagree": 0, "too_close_to_tell": 6}}, "RPBE against r²SCAN": {"on_each_member's_sign": {"agree": 5, "disagree": 0}, "on_each_pair's_order": {"agree": 4, "disagree": 0, "too_close_to_tell": 6}, "mean_difference": 0.008, "mean_absolute_difference_as_percent_of_the_mean_size": 2.9, "mean_absolute_difference_in_changes_between_members_as_percent_of_their_mean_size": null}, "PBEsol against r²SCAN": {"on_each_member's_sign": {"agree": 5, "disagree": 0}, "on_each_pair's_order": {"agree": 4, "disagree": 0, "too_close_to_tell": 6}, "mean_difference": 0.016, "mean_absolute_difference_as_percent_of_the_mean_size": 5.8, "mean_absolute_difference_in_changes_between_members_as_percent_of_their_mean_size": null}}}]}